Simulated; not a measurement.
{"what": "The least recoil energy that knocks CuN off a surface, as in sputtering and in the ion step of plasma atomic layer etching", "surface": "bare Cu(111), then modified (added N: 3 in the cell, or 4.6 per nm²)", "kick": "It's given to the group CuN, led by its Cu, with ligands that it shared with its neighbours, along the outward normal. All its atoms get the same velocity, whereas a real collision usually hits one. Of a recoil of the Cu alone, only 82% would be the motion of the group as a whole, so its threshold could be quite different.", "series": "Other records change the material, its ending, the modifier, its coverage, the kicked atoms or the angle.", "method": "Born–Oppenheimer molecular dynamics in plane-wave PAW DFT, with r²SCAN in VASP, a cutoff of 400 eV and no dipole correction. It has a shifted 2×2 mesh, Gaussian smearing of 0.2 eV, whose free energy it follows, and the PAW files Cu and N.", "search": "The kicked atoms are given one common velocity, and the rest start still, at 0 K. Velocity Verlet moves them on VASP's forces, with no thermostat and a time step that keeps each move under about 0.1 Å. As bonds stretch, the electrons are solved again from spin-polarised starts, and a lower state is taken. A trial near the threshold then goes back to about where that state became the lower. The energy that it still gains is added to the outward motion of the kicked atoms and their ligands. A trial ends once the leading atom has turned back, or has come clear, with whatever it carries, by 2.5 Å more than the covalent radii's sum and at least 4 Å, or by 0.8 Å less once it's over the whole slab and pulled by under 0.2 eV/Å. One that does neither in 1.6 ps or 700 steps, or that nears the slab's next image, counts as not leaving. One that is clear counts as leaving if it has energy to spare. That is its kinetic energy along the normal, less the binding that remains and the numerical drift of the total energy, of which a hot molecule, or one with atoms that weren't kicked, is charged only its rise's share. The binding comes from the slab and the fragment calculated apart, each neutral and as it stands. Kicks are tried until one that takes it off and one that doesn't lie within 6%. That assumes that a stronger kick never does less, which can fail where the atom runs into others or can take them with it. Where that seemed likely, a weaker kick was tried too.", "limits": "This is one site and one direction, and counts only the first flight. What leaves is taken to be neutral, and the electrons stay in their lowest state that was found. Their total spin is free to change, which a real flight may be too quick for, and would then cost more. There are no vibrations, which would spread the threshold, and no spin–orbit coupling, which would lower it for a heavy open-shell atom. It isn't the ion energy at which sputtering begins, since an ion passes on only part of its energy, and that has to be turned outwards.", "check_against_measurements": "Three thresholds in r²SCAN were checked against electron-beam damage. A threshold's largest part is the energy to free an atom, which was checked by 24 elements' cohesive energies, without zero-point or spin–orbit terms. In r²SCAN those are a mean of 0.36 eV (6%) off, and the differences between elements 0.51 eV (25%), of which 94% have the right sign. The three thresholds meet the marks that were set beforehand, but those differences miss theirs, of 20%, so a comparison between elemental solids is rough. Cu's own cohesive energy is 3.86 eV, 10.7% over the measured one (Kittel, 2005). Its bonds to other elements weren't checked.", "slab": "Cu₆₀N₃, over 66 Å². The slab was cut from the bulk crystal, with 5 atomic layers. The lowest 2 are held at the bulk's places. The modified layer is the lowest, in r²SCAN+rVV10 in our DFT code, of those that learned potentials proposed after 5,702 trial structures. A plasma leaves a layer that is less ordered, and often thicker. Its lattice is r²SCAN+rVV10's, from our DFT code. Its free atoms were relaxed in r²SCAN in VASP, to a largest force of 0.04 eV/Å.", "threshold_in_r²SCAN": {"eV": 7.8, "between_eV": [7.799, 8.228], "found": "where the spare energy vanishes, by interpolation", "the_Cu_leaves_just_above_it_as": "Cu"}, "the_kicked_atoms": {"about": "In r²SCAN, before the kick. Bonds are judged by distance, up to 1.25 times the covalent radii's sum, but none is counted between a compound's cations, and only one for an H on a non-metal. Bader's charges scatter by about 0.1 e between like atoms.", "kicked_mass_Da": 77.6, "depth_of_the_Cu_under_the_highest_atom_Å": 0.27, "bonds_to_the_rest_Å": {"Cu–Cu": [2.42, 2.46, 2.49, 2.5, 2.72, 2.76, 3.15, 3.21], "Cu–N": [1.92], "N–Cu": [1.82, 1.9, 1.91]}, "bonds_within_the_group_Å": {"Cu–N": [1.84]}, "Bader_charges_e": {"the_kicked_Cu": 0.5, "the_whole_group": -0.53, "mean_of_the_atoms_that_hold_it": {"Cu": 0.19, "N": -1.05}}}, "frozen_removal_energy": {"about": "The energy to take the kicked atoms far away with every atom frozen, theirs and the slab's, as single points on the r²SCAN structure. The slab and the free atoms are each neutral, and each the lowest that a few starting spins led to. The other methods start from r²SCAN's electronic states, and only rVV10 has long-range dispersion. Nothing relaxes, so it's more than a desorption energy.", "eV": {"r²SCAN": 7.08, "r²SCAN+rVV10": 7.44, "PBEsol": 7.62, "RPBE": 5.4}, "the_methods": "agree that it costs energy", "spread_eV": 2.23, "spread_%_of_r²SCAN's": 31.4, "moments_in_r²SCAN_μB": {"free CuN": 2, "the slab that is left": 0.03}}, "trials_in_r²SCAN": [{"kick_eV": 7.799, "outcome": "Cu comes clear, but would fall back", "kicked_atoms_that_the_Cu_left_behind": ["N"], "after_fs": 274, "steps_calculated": 103, "highest_rise_of_the_group's_centre_Å": 4.79, "kinetic_energy_along_the_normal_eV": 0.12, "binding_that_remains_eV": 0.06, "spare_eV": -0.01, "gained_by_changes_of_spin_state_eV": 0.01, "drift_of_the_total_energy_%_of_the_kick": 0.8}, {"kick_eV": 8.228, "outcome": "Cu leaves", "kicked_atoms_that_the_Cu_left_behind": ["N"], "after_fs": 183, "steps_calculated": 71, "highest_rise_of_the_group's_centre_Å": 4.64, "kinetic_energy_along_the_normal_eV": 0.67, "binding_that_remains_eV": 0.09, "spare_eV": 0.51, "gained_by_changes_of_spin_state_eV": 0.02, "drift_of_the_total_energy_%_of_the_kick": 1.0}, {"kick_eV": 10.22, "outcome": "Cu leaves", "kicked_atoms_that_the_Cu_left_behind": ["N"], "after_fs": 117, "steps_calculated": 51, "highest_rise_of_the_group's_centre_Å": 4.43, "kinetic_energy_along_the_normal_eV": 2.72, "spare_eV": 2.52, "drift_of_the_total_energy_%_of_the_kick": 0.3}], "the_slowest_flight_that_left": {"about": "In r²SCAN, after the kick of 8.228 eV. The rise, the kinetic energy and the pull are along the normal, for the centre of mass of the kicked atoms with any ligands that hung on them, less any that have broken away. Their moment is that within the PAW spheres, which hold only part of it.", "columns": ["fs", "rise_Å", "kinetic_energy_eV", "the_cell's_potential_energy_eV", "pull_back_eV_per_Å", "moment_μB"], "rows": [[12.98, 0.57, 7.22, 0.88, 3.18, 0.0], [25.29, 1.06, 5.33, 2.04, 4.43, 0.48], [40.85, 1.56, 3.08, 2.91, 4.32, 0.49], [61.94, 2.05, 1.74, 4.43, 1.02, 0.08], [87.2, 2.55, 1.3, 5.86, 1.21, 0.23], [118.08, 3.03, 0.8, 6.15, 0.26, 0.1], [148.95, 3.51, 1.0, 6.27, 1.78, 0.1], [174.22, 4.52, 0.69, 6.29, 0.14, 0.36], [177.02, 4.56, 0.68, 6.25, 0.12, 0.36]], "hardest_pull_eV_per_Å": 4.6, "at_a_rise_of_Å": 1.36, "as_Cu_comes_clear": {"angle_from_the_normal_deg": 20, "kinetic_energy_of_its_sideways_motion_eV": 0.09, "kinetic_energy_of_the_slab_eV": 1.12, "largest_move_of_an_atom_of_the_slab_Å": 0.71}}, "tests_of_the_method": {"The frozen removal energy in r²SCAN on a shifted 4×4 mesh": {"eV": 7.08, "difference_eV": 0.0, "difference_%": 0.0}}, "structure": {"about": "In Å, with atoms counted from 0.", "cell": [[8.721, 0.0, 0.0], [-4.36, 7.553, 0.0], [0.0, 0.0, 23.0]], "symbols": ["Cu", "Cu", "Cu", "Cu", "Cu", "Cu", "Cu", "Cu", "Cu", "Cu", "Cu", "Cu", "Cu", "Cu", "Cu", "Cu", "Cu", "Cu", "Cu", "Cu", "Cu", "Cu", "Cu", "Cu", "Cu", "Cu", "Cu", "Cu", "Cu", "Cu", "Cu", "Cu", "Cu", "Cu", "Cu", "Cu", "Cu", "Cu", "Cu", "Cu", "Cu", "Cu", "Cu", "Cu", "Cu", "Cu", "Cu", "Cu", "Cu", "Cu", "Cu", "Cu", "Cu", "Cu", "Cu", "Cu", "Cu", "Cu", "Cu", "Cu", "N", "N", "N"], "positions": [[-1.454, 2.518, 2.0], [-1.454, 5.035, 2.0], [-3.634, 6.294, 2.0], [0.727, 1.259, 2.0], [0.727, 3.776, 2.0], [2.907, 0.0, 2.0], [2.907, 2.518, 2.0], [2.907, 5.035, 2.0], [0.727, 6.294, 2.0], [5.087, 1.259, 2.0], [5.087, 3.776, 2.0], [7.267, 0.0, 2.0], [-0.727, 1.259, 4.056], [-0.727, 3.776, 4.056], [-2.907, 5.035, 4.056], [1.454, 0.0, 4.056], [1.454, 2.518, 4.056], [-0.727, 6.294, 4.056], [3.634, 1.259, 4.056], [3.634, 3.776, 4.056], [1.454, 5.035, 4.056], [5.814, 0.0, 4.056], [5.814, 2.518, 4.056], [3.634, 6.294, 4.056], [-0.002, -0.006, 6.219], [0.005, 2.504, 6.132], [-2.186, 3.758, 6.11], [-2.191, 6.289, 6.14], [2.171, 1.262, 6.146], [-0.004, 5.03, 6.094], [4.352, 0.003, 6.103], [4.358, 2.513, 6.128], [2.188, 3.774, 6.112], [2.183, 6.294, 6.136], [6.539, 1.248, 6.139], [4.367, 5.031, 6.151], [-3.632, 6.28, 8.311], [0.727, 1.253, 8.303], [-1.435, 2.464, 8.184], [-1.474, 4.969, 8.136], [2.879, -0.008, 8.172], [0.752, 3.776, 8.13], [0.676, 6.3, 8.13], [5.043, 1.254, 8.199], [2.927, 2.544, 8.202], [2.915, 5.048, 8.185], [7.252, -0.017, 8.299], [5.102, 3.718, 8.21], [-2.718, 4.706, 10.261], [1.312, -0.558, 10.978], [-0.216, 1.402, 10.89], [-0.6, 3.715, 10.15], [-0.861, 6.206, 10.148], [1.62, 2.837, 10.259], [1.406, 5.161, 10.144], [5.433, -0.022, 10.238], [3.385, 1.192, 10.302], [3.691, 4.014, 10.305], [3.22, 6.637, 10.887], [6.01, 2.317, 10.315], [4.596, 5.439, 11.159], [-1.936, 0.799, 11.145], [1.677, 1.235, 11.125]], "held_atoms": [0, 1, 2, 3, 4, 5, 6, 7, 8, 9, 10, 11, 12, 13, 14, 15, 16, 17, 18, 19, 20, 21, 22, 23], "kicked_atoms": [50, 61], "direction_of_the_kick": [0, 0, 1], "moves_of_over_0.2_Å_by_the_end_of_the_trial_at_8.228_eV": {"Cu 43": [-0.02, 0.02, 0.36], "Cu 44": [-0.05, -0.07, 0.24], "Cu 48": [-0.09, 0.16, 0.09], "Cu 49": [0.05, 0.28, -0.12], "Cu 50": [-0.19, -0.64, 4.64], "Cu 53": [-0.19, -0.25, 0.26], "Cu 54": [0.1, -0.11, 0.16], "Cu 55": [0.1, -0.11, 0.22], "Cu 56": [0.22, -0.02, 0.22], "Cu 58": [-0.06, 0.46, 0.53], "Cu 59": [0.14, -0.08, 0.28], "N 60": [-0.17, 0.44, -0.36], "N 61": [-0.28, 0.19, 0.54], "N 62": [0.54, -0.03, 0.38]}}, "run_times": ["r²SCAN relaxation in VASP (63 atoms): 1,473 s on 32 vCPUs (AMD EPYC).", "single point in VASP (r²SCAN), 7 runs (61 to 63 atoms): 340 to 2,043 s each on 32 vCPUs (AMD EPYC, Intel Xeon).", "single points of a free atom or molecule in VASP, in several spin states (r²SCAN), 2 runs (1 to 2 atoms): 79 to 240 s each on 16 vCPUs (AMD EPYC).", "a leg of a r²SCAN trajectory in VASP, 8 runs (63 atoms): 2,998 to 5,494 s each on 32 vCPUs (AMD EPYC, Intel Xeon).", "single points in VASP (r²SCAN, r²SCAN+rVV10, PBEsol, RPBE), 2 runs (61 to 63 atoms): 572 to 574 s each on 32 vCPUs (AMD EPYC, Intel Xeon).", "single points of a free atom or molecule in VASP, in several spin states (r²SCAN, r²SCAN+rVV10, PBEsol, RPBE) (2 atoms): 233 s on 16 vCPUs (AMD EPYC).", "r²SCAN single point in VASP, with Bader's charges by critic2 (63 atoms): 398 s on 32 vCPUs (AMD EPYC)."]}